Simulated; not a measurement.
{"formula": "Ag6Zn3F14", "space_group": "P3", "property": "a calculation that gave no result", "of": {"calculation": "magnetocrystalline anisotropy", "settings": {"functional": "r2SCAN", "self-consistent": false}}, "method": {"name": "magnetocrystalline anisotropy, for the crystal as relaxed in r²SCAN", "program": "dft"}, "notes": ["The remaining notes are on the crystal's structure and ground state.", "r²SCAN can choose the wrong magnetic order, or give one to a crystal that really has none."], "caution": "The crystal's structure or ground state is in some doubt; see the notes after the results.", "structure": {"cell": {"a": 8.191, "c": 5.276}, "sites": [["Ag", "3d", 0.028, 0.4634, 0], ["Ag", "3d", 0.3033, 0.2124, 0.4472], ["Zn", "1a", 0, 0, 0.9923], ["Zn", "1b", "1/3", "2/3", 0.543], ["Zn", "1c", "2/3", "1/3", 0.7037], ["F", "1a", 0, 0, 0.6382], ["F", "1b", "1/3", "2/3", 0.1806], ["F", "3d", 0.0836, 0.2327, 0.1765], ["F", "3d", 0.1838, 0.7577, 0.6972], ["F", "3d", 0.4378, 0.2513, 0.9289], ["F", "3d", 0.5152, 0.1071, 0.4732]], "relaxed_in": "r²SCAN", "starting_structure": "a calculated one from the Alexandria database"}, "ground_state": {"method": "r²SCAN", "program": "dft", "energy_above_hull_meV_per_atom": 74, "magnetic_order": "ferrimagnetic", "kind_of_order_is_decided_in_this_method": false}, "notes_on_the_results": {"notes": ["The anisotropy is not settled, since the spins' response to spin–orbit coupling comes out unstable. An unstable response may be the method's fault, or the calculated collinear order may be no minimum.", "The remaining notes are on the crystal's structure and ground state.", "The magnetic order is undecided, since the lowest states are too close to rank with confidence.", "In r²SCAN, a gap as narrow as this crystal's is often half the real one, or less."]}, "run_times": {"this_calculation": ["r²SCAN single point with force-theorem magnetic anisotropy, stopped by an error, 3 runs (23 atoms, 48 k-points, spin-polarised): 73 s to 2.2 min each on 16 vCPUs, summing to 4.8 min."]}}